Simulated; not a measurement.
{"title": "Selective deposition: Hf(NMe₂)₄ [tetrakis(dimethylamido)hafnium] on a layer of the inhibitor AcOH [acetic acid] on amorphous TiO₂ with 4.1 OH per nm²", "layer": {"each_molecule_binds_by": "AcOH + OH* → C₂H₃O₂* + H₂O", "molecules_in_the_full_cell": 6, "molecules_per_nm2": 4.1, "note": "The layer is taken as given here, whether or not it would form and last at a process's temperature."}, "notation": "A star marks what is bound to the surface, and an inhibitor's group is written as its formula in square brackets.", "series": [{"series": "Selective deposition: Hf(NMe₂)₄ [tetrakis(dimethylamido)hafnium] on a layer of AcOH [acetic acid] on each surface", "what_changes": "the surface"}, {"series": "Selective deposition: each precursor on a layer of AcOH [acetic acid] on amorphous TiO₂ with 4.1 OH per nm²", "what_changes": "the precursor"}, {"series": "Selective deposition: Hf(NMe₂)₄ [tetrakis(dimethylamido)hafnium] on a layer of each inhibitor on amorphous TiO₂ with 4.1 OH per nm²", "what_changes": "the inhibitor"}], "method": {"slab": "The slab is a free film of fixed area, which a learned potential quenched from the melt and r²SCAN+rVV10 relaxed. Its lower part is held, and its back is bare. r²SCAN+rVV10 chose the places of three split water molecules on top, and found none of the potential's annealed forms lower. Learned potentials proposed the layer's packing. For this record DFT relaxed all but the 47 held atoms of the slab's 147 (Ti₃₆C₁₂H₁₈O₈₁), in a periodic cell of 13.00 by 13.00 Å at 120° (1.46 nm²) that is 32.5 Å high. Those atoms and that height are the full layer's.", "dft": "Plane-wave PAW DFT, with a cutoff of 540 eV (around which the plane waves fade out), the Γ point alone, Gaussian smearing of 0.01 eV and a dipole correction. Each gas is one molecule in a box, at the same cutoff. Structures were converged on r²SCAN+rVV10's own forces, to 0.05 eV/Å, or at worst 0.1, unless a doubt says otherwise, by our optimiser, in which a learned potential only chooses the next point. Each energy is then a single point with a search for lower electronic states, magnetic ones included. The values in HSE06-D3(BJ), optB88-vdW and rev-vdW-DF2 are such single points on r²SCAN+rVV10's structures, and not those methods' own minima or saddles.", "search": "The structures were proposed by the potential PET-MAD (PET-MAD-S 1.6, learned from r²SCAN without spin), with D3(BJ) added. For binding, the whole precursor was dropped on the layer from up to 30 starts, and the lowest were briefly annealed with the layer. A reaction's own start counts as bound too, unless the potential's way in to it has a hump that would hinder it. A lower start behind such a hump is noted, or listed as a reaction if it binds by over 1.8 eV. Each search's energies count from the lowest, in DFT, of a few forms of the layer alone, among them any lower one that it had itself made. These reactions were searched, unless a note says otherwise: the sort that is fastest on the clean face and up to two others, at the roomiest places that the layer leaves, and the likeliest of a few sorts of attack on the inhibitor. For each, the precursor was lowered into the layer from up to 30 starts, held with its bonds half made, and annealed. The lowest structures were climbed to saddles, or scanned along those bonds. Where the top was low, the precursor was also drawn back out by stages, to look for a higher point on its way in. DFT then converged the best path's top and its products, but didn't follow the path between them. A saddle has a negative curvature in DFT along the reacting bonds, and may have soft unstable motions besides. Where none was reached, the top is a structure that springs held, without the springs' energy, which can lie above or below the true saddle. Where the way in has a top too, the values are for the one whose free energy at 500 K is estimated to be higher, and each rate takes whichever is higher by its own method and temperature. A second learned potential also annealed some of the best structures, and its structure is used where DFT found that clearly lower. A lower pose or path, or another reaction altogether, may exist.", "states": "All of these are r²SCAN+rVV10's, unless a key names another method. An atom's number is its place in the cell, and a bonded neighbour is any atom within about 1.3 times the sum of the covalent radii, which at a saddle can be a mere contact. Energies count from the surface before the step, with any arriving gas far away. A slab's gap and edges are those of the whole thin slab at its k-points, surface states and underside included, so they aren't the material's own. The dipole is the whole cell's, and is positive where its positive end is on top. The room above a site is the mean distance to the inhibitors' nearest heavy atom from points 1.5, 3 and 4.5 Å above it, each counted up to 6 Å. Positions are those of the precursor and the atoms that hold it, with the vacuum along +z.", "rates": "Rates are by transition-state theory, from each named method's energies on r²SCAN+rVV10's structures, with a value for each temperature. The spread is the range of the methods' logarithms. rev-vdW-DF2 and optB88-vdW are close kin, so their agreement shows little. Gases are ideal, with their translation, rigid rotation, symmetry number and spin. Calculated vibrations are r²SCAN+rVV10's harmonic ones, of the whole molecule and of the surface's light atoms that it engages. A small imaginary one counts as real, and any under 50 cm⁻¹ is raised to that. Estimated vibrations come from a rule of ours, which turns a gas's rigid motions into soft vibrations and is fitted to calculated ones, so their prefactors are only typical ones. On 919 calculated states, most of them outside that fit, it misses the free energy's thermal part by 12% on average (about 13-fold in a rate at 280 °C), and by far more with bulky ligands, so it's shifted to match a like calculated state where there is one. For a bulky precursor that is bonded or reacting on an insulator's layer, that shift instead comes from fits of ours to how tightly its structure is held, made on about 4,000 calculated states. With each face left out in turn, they miss those states' thermal part by 5% on average (about threefold in a rate at 250 °C). They're less sure in the most crowded states, and at a top that is no saddle. Every site is taken to cover 0.2 nm², to match the calculated one, to ignore its neighbours and to trap each molecule that strikes it while it's empty. Desorption follows from that by detailed balance. “At once” marks a constant over kT/h, about 10¹³ s⁻¹, where this theory fails and no spread is given. A reaction's rate is how fast an unreacted site is converted for good, if that were its only reaction. A product can fall back until its by-product leaves, or until a further step uses it up, which is assumed to take a second. Only the time that a site spends unreacted is counted, so a rate can exceed that step's. A reaction with no barrier, whose product lies below the bound molecule, is taken straight from the gas, with no wait as that molecule, so its rate is an upper limit. The rate includes the wait for a molecule, so it can't exceed the collisions, and methods that all reach that limit may still differ on the barrier. Tunnelling, other conformers and a weakly bound molecule's free gliding are left out, so the spread isn't the whole error. These are single steps on an ideal face, and not rates of growth."}, "known_errors": ["This method's transition states missed our check against measurements: r²SCAN+rVV10 put 18 of 19, mostly of small molecules on silicon and metals, lower against the gas than experiments do, and was off by 0.38 eV on average (76% of their mean size, or 3.7 decades in a rate at 250 °C), and rev-vdW-DF2 by 0.30 eV (59%). A second check judged r²SCAN+rVV10's mean errors by pass marks that we fixed beforehand. Its measurements are mostly of small molecules, and its desorptions mostly of weakly bound ones, near 200 K. The 55 free-energy barriers to desorption from metals were 22% off, mostly too high, which passes, but is no better than guessing one value for all (rev-vdW-DF2 was 30% off, mostly too low, and misses). Without Au and Ag r²SCAN+rVV10's error is 32%, which would miss. The 31 on bare oxides and graphite were 18% off, which passes (rev-vdW-DF2 was 29% off, and misses). The 20 prefactors of desorption were 1.5 decades off, mostly too high, which only just passes, but is no better than guessing one value for all. The 16 free-energy barriers to a first reaction on metals were 26% off, mostly too low, which misses (rev-vdW-DF2 was 26% off, mostly too low, and misses). The 14 free-energy barriers to a layer's decomposition on metals were 51% off, mostly too high, which misses, and is no better than guessing one value for all (rev-vdW-DF2 was 50% off, and misses). The worst was four times too high, in a perfect layer that left its fragments no free site, and 3 more layers gave no value. The 10 chances that a precursor reacts at a collision were 4.2 decades off, too high in 8, which misses, and is no better than guessing one value for all (rev-vdW-DF2 was 4.0 decades off, too high in 8, and misses). About half of those references are our estimates from the dose that saturates a face, whereas the calculation is for its best site. The 12 chances that H₂ or CH₄ reacts at a collision with a metal were 1.6 decades off, too high in 12, which passes (rev-vdW-DF2 was 1.0 decades off, too high in 10, and passes). The 43 full layers' densities were 27% off, which misses. On metals the outcome was right for 42 of 43 molecules that react on heating, and 18 of 27 that leave whole, which misses. Another 5 of its slowest cases hadn't ended. No rate was checked for a precursor of Mo, Ru or Hf, on a native oxide, or for any precursor on a layer.", "The layer is one packing in a small periodic cell, on an ideal slab, and a missing molecule repeats in every cell. A real layer has a range of gaps, and boundaries and dirt, and can spread aside to make room. A co-reactant can also change it, as by hydrolysing a silane's remaining ligands. So these numbers don't say whether a real film grows. No barrier in a layer has been checked against a measurement.", "Forty cases on layers were searched again, from another seed and with twice the effort. In r²SCAN+rVV10, 76 bound states moved by 0.06 eV on average (5% of the binding), and three were lower by 0.2 to 0.9 eV. 126 reactions' tops moved by 0.15 eV (13% of their mean distance from the gas's level): 12 were lower by 0.2 to 1.3 eV, and 14 higher by 0.2 to 1.0. So the fastest rate at 250 °C moved over a hundredfold on 17 of 75 faces. Both searches share their potentials and their rules for sites, and can miss the same path.", "Outside the rates, energies are electronic ones, extrapolated to no smearing, with no zero-point, thermal or entropy terms and no spin–orbit coupling. They hold for this slab and coverage, and the slab's size wasn't varied for this case.", "These are calculated steps on ideal slabs, and no forecast of whether or where a film grows, even where the methods agree. A rule that we built on such steps called 22 of 50 published cases of selective deposition rightly (44%), where always saying “no selectivity” gets 25."], "on_the_full_layer": {"the_layer_alone": {"room_above_the_roomiest_site_Å": 3.5, "gap_eV": {"r²SCAN+rVV10": 2.88, "HSE06-D3(BJ)": 4.14}, "band_edges_from_the_vacuum_eV": {"r²SCAN+rVV10": {"highest_filled": -6.67, "lowest_empty": -3.8}, "HSE06-D3(BJ)": {"highest_filled": -7.51, "lowest_empty": -3.37}}, "dipole_e_Å": 1.1}, "binding": {"value": {"quantity": "adsorption energy of the whole precursor, which is negative where it binds", "eV": {"r²SCAN+rVV10": -0.95, "HSE06-D3(BJ)": -1.0, "optB88-vdW": -1.2, "rev-vdW-DF2": -0.78}, "agreement": "The slab's 4 methods with dispersion agree on the sign, and span 0.42 eV, or 44% of r²SCAN+rVV10's value."}, "held_by": "bonding of its Hf to an inhibitor's O", "shortest_distances_Å": {"its Hf to an inhibitor's O": 2.55}, "height_of_its_Hf_above_the_undisturbed_layer's_highest_heavy_atom_Å": 0.1, "bader_charge_of_the_bound_molecule_e": 0.07}, "reactions": [{"sort": "an attack at the O that anchors the inhibitor, with a ligand going to the face's Ti", "equation": "[C₂H₃O₂]* + Hf(NMe₂)₄ → NMe₂* + [C₂H₃O₂]Hf(NMe₂)₃*"}], "not_searched": ["The layer leaves no site for exchange of its NMe₂ with the face's O–H.", "The clean face's reaction Hf(NMe₂)₄ → Hf(NMe₂)₃* + NMe₂* wasn't searched here."], "rates": {"celsius": [150, 250, 350], "gas_pressure_Pa": 10, "log10_collisions_with_a_site_per_second": [4.1, 4.1, 4.0], "the_whole_molecule": {"vibrations": "estimated", "entropy_of_adsorption_J_per_mol_K_at_250_C_and_1_bar": -250, "desorption": {"log10_prefactor_per_second_at_250_C": 20.9, "arrhenius_activation_energy_eV_at_250_C": {"r²SCAN+rVV10": 0.85, "optB88-vdW": 1.1, "HSE06-D3(BJ)": 0.9}, "log10_rate_constant_per_second": {"r²SCAN+rVV10": [10.8, 12.7, "at once"], "rev-vdW-DF2": [12.7, "at once", "at once"], "optB88-vdW": [7.7, 10.3, 12.0], "HSE06-D3(BJ)": [10.2, 12.2, "at once"], "spread": [5.0, null, null]}}, "log10_share_of_sites_taken_if_it_did_not_react": {"r²SCAN+rVV10": [-6.6, -8.6, -10.0], "rev-vdW-DF2": [-8.6, -10.2, -11.3], "optB88-vdW": [-3.6, -6.2, -7.9], "HSE06-D3(BJ)": [-6.0, -8.2, -9.6], "spread": [5.0, 4.0, 3.4]}}, "reactions": [{"equation": "[C₂H₃O₂]* + Hf(NMe₂)₄ → NMe₂* + [C₂H₃O₂]Hf(NMe₂)₃*, where the inhibitor's group is in square brackets", "note": "By r²SCAN+rVV10 at 150 °C its product mostly falls back, so its rate rests on the assumed further step, and would be higher if that is quicker.", "vibrations": "calculated and estimated", "over_its_transition_state_from_the_bound_molecule": {"log10_prefactor_per_second_at_250_C": 11.9, "arrhenius_activation_energy_eV_at_250_C": {"r²SCAN+rVV10": 0.63, "rev-vdW-DF2": 0.75, "optB88-vdW": 0.71, "HSE06-D3(BJ)": 0.72}, "log10_rate_constant_per_second": {"r²SCAN+rVV10": [4.4, 5.8, 6.8], "rev-vdW-DF2": [2.9, 4.7, 5.8], "optB88-vdW": [3.4, 5.1, 6.2], "HSE06-D3(BJ)": [3.3, 5.0, 6.1], "spread": [1.5, 1.1, 1.0]}}, "log10_reverse_rate_constant_per_second": {"r²SCAN+rVV10": [10.0, 10.9, 11.5], "rev-vdW-DF2": [10.4, 11.2, 11.8], "optB88-vdW": [10.0, 10.9, 11.5], "HSE06-D3(BJ)": [9.5, 10.5, 11.1], "spread": [0.9, 0.7, 0.7]}, "log10_rate_of_first_reaching_its_product_per_site_per_second": {"r²SCAN+rVV10": [-2.3, -2.8, -3.2], "rev-vdW-DF2": [-5.7, -5.6, -5.5], "optB88-vdW": [-0.2, -1.1, -1.8], "HSE06-D3(BJ)": [-2.7, -3.2, -3.5], "spread": [5.5, 4.5, 3.7]}, "log10_rate_per_site_per_second": {"r²SCAN+rVV10": [-12.3, -13.7, -14.7], "rev-vdW-DF2": [-16.1, -16.8, -17.3], "optB88-vdW": [-10.2, -12.0, -13.3], "HSE06-D3(BJ)": [-12.2, -13.6, -14.6], "spread": [5.9, 4.8, 4.0]}}]}}, "on_the_layer_with_one_molecule_missing": {"the_layer_alone": {"room_above_the_roomiest_site_Å": 4.8, "gap_eV": {"r²SCAN+rVV10": 3.0, "HSE06-D3(BJ)": 4.14}, "band_edges_from_the_vacuum_eV": {"r²SCAN+rVV10": {"highest_filled": -6.6, "lowest_empty": -3.6}, "HSE06-D3(BJ)": {"highest_filled": -7.3, "lowest_empty": -3.16}}, "dipole_e_Å": 1.26}, "binding": {"value": {"quantity": "adsorption energy of the whole precursor, which is negative where it binds", "eV": {"r²SCAN+rVV10": -1.03, "HSE06-D3(BJ)": -1.13, "optB88-vdW": -1.22, "rev-vdW-DF2": -0.83}, "agreement": "The slab's 4 methods with dispersion agree on the sign, and span 0.39 eV, or 38% of r²SCAN+rVV10's value."}, "held_by": "bonding of its Hf to the face's O", "shortest_distances_Å": {"its Hf to the face's O": 2.4}, "height_of_its_Hf_above_the_undisturbed_layer's_highest_heavy_atom_Å": 1.5, "bader_charge_of_the_bound_molecule_e": 0.05}, "reactions": [{"sort": "exchange of its NMe₂ with the face's O–H", "equation": "O–H* + Hf(NMe₂)₄ → O–Hf(NMe₂)₃* + HNMe₂"}, {"sort": "an attack at the O that anchors the inhibitor, with a ligand going to the face's Ti", "equation": "[C₂H₃O₂]* + Hf(NMe₂)₄ → NMe₂* + [C₂H₃O₂]Hf(NMe₂)₃*", "outcome": "No barrier to the change of bonds was calculated, since in the learned potential this path's top lay over 0.4 eV under the gas, and the precursor didn't stay whole at its start.", "values": [{"quantity": "reaction energy with all the products on the surface, from the layer and the gas apart", "eV": {"r²SCAN+rVV10": -1.45, "HSE06-D3(BJ)": -1.36, "optB88-vdW": -1.52, "rev-vdW-DF2": -1.0}, "agreement": "The slab's 4 methods with dispersion agree on the sign, and span 0.52 eV, or 36% of r²SCAN+rVV10's value."}], "states": [{"state": "the products on the surface", "energy_eV": -1.45, "lengths_Å": {"Hf143–O132": 2.13, "N145–Ti49": 1.9, "Hf143–N145": 4.39}, "height_of_its_Hf_above_the_undisturbed_layer's_highest_heavy_atom_Å": -0.6, "other_changes_among_the_surface's_own_bonds": "O42–Ti49, Ti49–C123 and Ti49–O124 parted", "bonded_neighbours_Å": {"Ti49": "O50 1.90, O84 1.91, O125 2.03, O131 2.19, N145 1.90, N163 2.30", "O132": "C130 1.28, Hf143 2.13", "Hf143": "N154 2.09, N163 2.26, N172 2.27, O132 2.13, O84 2.21, O106 2.21, O90 2.26", "N145": "C146 1.44, C144 1.44, Ti49 1.90"}, "bader_charges_e": {"Ti49": 2.27, "O132": -1.29, "Hf143": 2.63, "N145": -1.16}, "gap_eV": {"r²SCAN+rVV10": 1.37, "HSE06-D3(BJ)": 2.37}, "dipole_e_Å": 1.58}], "notes_on_the_results": {"doubts": ["Bonds that the equation doesn't show have changed in the products on the surface (Ti80–O132 parted), and its energy includes that."]}}, {"sort": "the reaction of a pose as DFT relaxed it", "equation": "Hf(NMe₂)₄ → its products* (H–N formed)", "outcome": "A pose that the learned potential had reached from the gas, with springs keeping the precursor whole, reacted as DFT relaxed it. No barrier before that pose was searched for.", "values": [{"quantity": "reaction energy with all the products on the surface, from the layer and the gas apart", "eV": {"r²SCAN+rVV10": -2.59, "HSE06-D3(BJ)": -2.71, "optB88-vdW": -2.79, "rev-vdW-DF2": -2.36}, "agreement": "The slab's 4 methods with dispersion agree on the sign, and span 0.43 eV, or 17% of r²SCAN+rVV10's value."}], "states": [{"state": "the products on the surface", "energy_eV": -2.59, "height_of_its_Hf_above_the_undisturbed_layer's_highest_heavy_atom_Å": 1.4, "other_changes_among_the_surface's_own_bonds": "O106–H107 parted", "bonded_neighbours_Å": {"Hf143": "N145 2.02, N154 2.06, N172 2.07, N163 2.40, O106 2.08, C153 2.84"}, "bader_charges_e": {"Hf143": 2.49}, "gap_eV": {"r²SCAN+rVV10": 0.88, "HSE06-D3(BJ)": 1.88}, "dipole_e_Å": 1.23}]}], "not_searched": ["The clean face's reaction Hf(NMe₂)₄ → Hf(NMe₂)₃* + NMe₂* wasn't searched here."], "rates": {"celsius": [150, 250, 350], "gas_pressure_Pa": 10, "log10_collisions_with_a_site_per_second": [4.1, 4.1, 4.0], "the_whole_molecule": {"vibrations": "estimated", "entropy_of_adsorption_J_per_mol_K_at_250_C_and_1_bar": -236, "desorption": {"log10_prefactor_per_second_at_250_C": 20.2, "arrhenius_activation_energy_eV_at_250_C": {"r²SCAN+rVV10": 0.94, "optB88-vdW": 1.12, "HSE06-D3(BJ)": 1.03}, "log10_rate_constant_per_second": {"r²SCAN+rVV10": [9.0, 11.2, 12.6], "rev-vdW-DF2": [11.5, "at once", "at once"], "optB88-vdW": [6.8, 9.4, 11.1], "HSE06-D3(BJ)": [7.9, 10.3, 11.9], "spread": [4.7, null, null]}}, "log10_share_of_sites_taken_if_it_did_not_react": {"r²SCAN+rVV10": [-4.9, -7.1, -8.6], "rev-vdW-DF2": [-7.4, -9.1, -10.2], "optB88-vdW": [-2.7, -5.3, -7.1], "HSE06-D3(BJ)": [-3.8, -6.2, -7.8], "spread": [4.7, 3.8, 3.1]}}, "reactions": [{"equation": "O–H* + Hf(NMe₂)₄ → O–Hf(NMe₂)₃* + HNMe₂"}, {"equation": "[C₂H₃O₂]* + Hf(NMe₂)₄ → NMe₂* + [C₂H₃O₂]Hf(NMe₂)₃*, where the inhibitor's group is in square brackets", "note": "No barrier was found on the path to its product. By r²SCAN+rVV10 at 150 °C its product mostly falls back, so its rate rests on the assumed further step, and would be higher if that is quicker.", "vibrations": "estimated", "log10_rate_per_site_per_second_if_it_were_the_only_reaction": {"r²SCAN+rVV10": [-5.3, -8.3, -10.3], "rev-vdW-DF2": [-10.5, -12.5, -13.9], "optB88-vdW": [-4.4, -7.6, -9.7], "HSE06-D3(BJ)": [-6.3, -9.1, -11.0], "spread": [6.1, 4.9, 4.2]}}, {"equation": "Hf(NMe₂)₄ → its products* (H–N formed)", "note": "No barrier was found on the path to its product. By r²SCAN+rVV10 at 350 °C its product mostly falls back, so its rate rests on the assumed further step, and would be higher if that is quicker.", "vibrations": "estimated", "log10_rate_of_first_reaching_its_product_per_site_per_second": {"r²SCAN+rVV10": [4.1, 4.1, 4.0], "rev-vdW-DF2": [4.1, 4.1, 4.0], "optB88-vdW": [4.1, 4.1, 4.0], "HSE06-D3(BJ)": [4.1, 4.1, 4.0], "spread": [0.0, 0.0, 0.0]}, "log10_rate_per_site_per_second_if_it_were_the_only_reaction": {"r²SCAN+rVV10": [4.1, 4.1, 2.3], "rev-vdW-DF2": [4.1, 3.6, 0.4], "optB88-vdW": [4.1, 4.1, 3.7], "HSE06-D3(BJ)": [4.1, 4.1, 3.2], "spread": [0.0, 0.5, 3.3]}}]}}, "notes_on_the_results": {"doubts": ["This is one patch of 1.5 nm² of one glass, whose sites differ from each other and from other patches'. It has a hollow about 5 Å deep. In r²SCAN+rVV10 its three water molecules gain 1.35, 1.05 and 0.44 eV in turn, so the last is too weakly bound to stay even in moist air, and the second would probably desorb in a hot, dry reactor."]}, "run_times": ["annealing of the layer with the learned potential PET-MAD and D3(BJ), 2 runs (142 to 147 atoms): 449 to 777 s each on 16 vCPUs (AMD EPYC).", "search for the precursor's poses on the layer with the learned potential PET-MAD and D3(BJ), 2 runs (179 to 184 atoms): 937 to 1,125 s each on 16 vCPUs (AMD EPYC).", "search for the precursor's reaction in the layer with the learned potential PET-MAD and D3(BJ), 3 runs (179 to 184 atoms): 1,722 to 3,399 s each on 16 vCPUs (AMD EPYC).", "r²SCAN+rVV10 relaxation of a molecule in the DFT code, with the learned potential PET-MAD choosing the steps (37 atoms): 101 s on 16 vCPUs (AMD EPYC).", "r²SCAN+rVV10 single point of a molecule in the DFT code, with a search for lower electronic states (37 atoms): 54 s on 16 vCPUs (AMD EPYC).", "r²SCAN+rVV10 relaxation, with the learned potential PET-MAD choosing the steps, 20 runs (142 to 184 atoms): 43 to 351 s each on 16 vCPUs (AMD EPYC, Intel Xeon).", "anneals by molecular dynamics, and relaxations with a learned potential, and not DFT, 5 runs (179 to 184 atoms): 146 to 211 s each on one shared H100.", "r²SCAN+rVV10 single point, with a search for lower electronic states, 11 runs (142 to 184 atoms): 111 to 475 s each on 16 vCPUs (AMD EPYC, Intel Xeon).", "r²SCAN+rVV10 search for a saddle in the DFT code, with the learned potential PET-MAD choosing the steps, 4 runs (179 to 184 atoms): 308 to 511 s each on 16 vCPUs (AMD EPYC).", "rev-vdW-DF2 single point, with a search for lower electronic states, 2 runs (142 to 147 atoms): 67 to 85 s each on 16 vCPUs (AMD EPYC, Intel Xeon).", "optB88-vdW single point, with a search for lower electronic states, 2 runs (142 to 147 atoms): 49 to 62 s each on 16 vCPUs (AMD EPYC).", "HSE06-D3(BJ) single point, with a search for lower electronic states, 2 runs (142 to 147 atoms): 18 to 20 s each on one H200.", "rev-vdW-DF2 single point of a molecule in the DFT code, with a search for lower electronic states (37 atoms): 31 s on 16 vCPUs (AMD EPYC).", "optB88-vdW single point of a molecule in the DFT code, with a search for lower electronic states (37 atoms): 23 s on 16 vCPUs (AMD EPYC).", "HSE06-D3(BJ) single point of a molecule in the DFT code, with a search for lower electronic states (37 atoms): 22 s on one H200.", "rev-vdW-DF2 single points on 3 structures in the DFT code, with a search for lower electronic states (184 atoms): 294 s on 16 vCPUs (AMD EPYC).", "optB88-vdW single points on 3 structures in the DFT code, with a search for lower electronic states (184 atoms): 292 s on 16 vCPUs (AMD EPYC).", "HSE06-D3(BJ) single points on 3 structures in the DFT code, with a search for lower electronic states (184 atoms): 63 s on one H200.", "r²SCAN+rVV10 force constants by finite differences in the DFT code, 5 runs (37 to 184 atoms): 124 to 2,132 s each on 16 vCPUs (AMD EPYC, Intel Xeon).", "r²SCAN+rVV10 relaxation of a molecule in the DFT code, with the learned potential PET-MAD choosing the steps (10 atoms): 20 s on 8 vCPUs (AMD EPYC).", "r²SCAN+rVV10 single point of a molecule in the DFT code, with a search for lower electronic states (10 atoms): 21 s on 8 vCPUs (AMD EPYC).", "rev-vdW-DF2 single point of a molecule in the DFT code, with a search for lower electronic states (10 atoms): 14 s on 8 vCPUs (AMD EPYC).", "optB88-vdW single point of a molecule in the DFT code, with a search for lower electronic states (10 atoms): 15 s on 8 vCPUs (AMD EPYC).", "HSE06-D3(BJ) single point of a molecule in the DFT code, with a search for lower electronic states (10 atoms): 18 s on 8 vCPUs (AMD EPYC).", "rev-vdW-DF2 single points on 6 structures in the DFT code, with a search for lower electronic states (179 atoms): 402 s on 16 vCPUs (AMD EPYC).", "optB88-vdW single points on 6 structures in the DFT code, with a search for lower electronic states (179 atoms): 575 s on 16 vCPUs (Intel Xeon).", "HSE06-D3(BJ) single points on 6 structures in the DFT code, with a search for lower electronic states (179 atoms): 124 s on one H200."]}